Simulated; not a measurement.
{"property": "segregation of a dopant, solute or vacancy to a planar fault", "host": "Rh", "host_structure": "fcc", "fault": "intrinsic stacking fault on (1 1 1)", "guest": "Ga on a site of Rh", "series": ["Guests on sites of Rh at the intrinsic stacking fault on (1 1 1) in fcc Rh"], "definition": "A segregation energy is that of the cell with the guest at a site, less that with it at the reference, 12.1 Å from the fault's middle. A negative one means that the fault binds the guest.", "method": "r²SCAN, with plane waves and PAW, in a fixed periodic cell of 132 sites, in which the faults lie 24 Å apart and the guest 9.3 Å from its images. The learned potential PET-MAD, which knows no charge, relaxed 15 starts, with the guest or its neighbours pushed off each site. r²SCAN relaxed every atom, from each ideal site, keeping each start's symmetry. The plane waves faded out smoothly about a cutoff of 450 eV, with Gaussian smearing of 0.2 eV, and energies are taken to zero width. It was relaxed on 4×4×1 k-points, and its energy is on 7×7×2. The DFT code's search for lower electronic states ran on each final structure, on the coarser mesh, and included magnetic ones. PBEsol and RPBE repeated the main sites as single points on r²SCAN's structures, at 360 and 360 eV. The structures were scaled by 0.995 for PBEsol and 1.014 for RPBE, which brings the pure host to that functional's own volume. There is no spin–orbit coupling, and no vibration or temperature. Neighbours are listed out to 3.28 Å, or to 1.22 times the nearest one's distance if that is more.", "known_errors": "No segregation energy has been checked directly. The changes that they imply in an intrinsic fault's energy missed their check against four measured alloys of Cu and Ag, with 5 to 10% of solute: all fell, as measured, but the median error was 75% (8 mJ/m²), and the three of Cu fell too far. Wider or longer cells, or denser k-meshes, moved the energies of ten substitutional solutes in nonmagnetic elemental metals by 0.005 eV (5%) on average, and at most by 0.02. Larger cells weren't tried in compounds. A search with three times the starts and no symmetry changed one of 13 cases drawn at random, none of them an interstitial, by over 0.01 eV. That was Ni in TiN, by 0.06, which can leave its site in several directions. A metal's expansion is an estimate, corrected by the finer mesh's stress and a guessed stiffness, and can differ by 0.05 Å from its relaxed structure's.", "segregation_energy_on_the_site_nearest_the_fault's_middle_eV": {"r2SCAN": -0.138, "PBEsol": -0.137, "RPBE": -0.119}, "agreement": "The methods agree on the sign. They span 0.019, or 14% of their mean size.", "sites": [{"height_ang": -1.11, "segregation_energy_eV": {"r2SCAN": -0.138, "PBEsol": -0.137, "RPBE": -0.119}, "r2SCAN": {"without_the_guest": {"stacking": "hexagonal", "neighbours_ang": "9 Rh at 2.687, 3 Rh at 2.702", "bader_charge_e": -0.01}, "neighbours_ang": "9 Rh at 2.683, 3 Rh at 2.688", "move_off_the_site_ang": 0.01, "bader_charge_e": 0.68, "segregation_on_the_coarser_mesh_eV": -0.201}}, {"height_ang": -3.3, "segregation_energy_eV": {"r2SCAN": -0.066, "PBEsol": -0.05, "RPBE": -0.048}, "r2SCAN": {"without_the_guest": {"stacking": "cubic", "neighbours_ang": "6 Rh at 2.684, 6 Rh at 2.688", "bader_charge_e": 0.01}, "neighbours_ang": "9 Rh at 2.679, 3 Rh at 2.686", "move_off_the_site_ang": 0.0, "bader_charge_e": 0.7, "segregation_on_the_coarser_mesh_eV": -0.096}}, {"height_ang": -5.49, "segregation_energy_eV": {"r2SCAN": 0.019}, "r2SCAN": {"without_the_guest": {"stacking": "cubic", "neighbours_ang": "3 Rh at 2.683, 9 Rh at 2.688", "bader_charge_e": 0.0}, "neighbours_ang": "6 Rh at 2.682, 6 Rh at 2.688", "move_off_the_site_ang": 0.01, "bader_charge_e": 0.68, "segregation_on_the_coarser_mesh_eV": 0.01}}, {"height_ang": -9.88, "segregation_energy_eV": {"r2SCAN": -0.008}, "r2SCAN": {"without_the_guest": {"stacking": "cubic", "neighbours_ang": "12 Rh at 2.688", "bader_charge_e": 0.0}, "neighbours_ang": "6 Rh at 2.681, 6 Rh at 2.688", "move_off_the_site_ang": 0.0, "bader_charge_e": 0.68, "segregation_on_the_coarser_mesh_eV": -0.018}}, {"height_ang": 12.07, "role": "the reference", "stands_at_eV": 0.0, "r2SCAN": {"without_the_guest": {"stacking": "cubic", "neighbours_ang": "12 Rh at 2.688", "bader_charge_e": 0.0}, "neighbours_ang": "6 Rh at 2.682, 6 Rh at 2.689", "move_off_the_site_ang": 0.0, "bader_charge_e": 0.68}}], "change_in_the_fault's_energy_for_each_percent_of_those_sites_mJ_per_m2": {"about": "It's an estimate for dilute guests spread at random, with no segregation. One part sums the energies on the 6 atomic planes of Rh nearest the fault, and is uncertain by about 1.2, from the reference alone. The other is from the fault's own stress, as each per cent changes the lattice by +0.004%, taken as alike along all axes.", "r2SCAN": -9.6, "its_parts": {"from_the_sites": -9.5, "from_the_lattice": -0.1}}, "relaxation_volume_at_the_reference_from_the_cell's_pressure_r2SCAN_ang3": 0.2, "clean_fault_r2SCAN": {"energy_mJ_per_m2": 248, "expansion_along_the_normal_ang": 0.0, "volume_for_each_site_ang3": 13.73}, "perfect_crystal_r2SCAN": {"space_group": "Fm-3m (225)", "unstrained_cell_to_which_the_indices_refer": {"a_ang": 3.801, "b_ang": 3.801, "c_ang": 3.801, "alpha": 90.0, "beta": 90.0, "gamma": 90.0}, "bulk_modulus_at_fixed_shape_and_sites_GPa": 281}, "structures_r2SCAN": {"about": "The atoms are those nearest the guest, in Å from it, with z along the fault's normal.", "cell_ang": [[8.063, -4.655, 0.0], [0.0, 9.311, 0.0], [0.0, 0.0, 24.144]], "at_a_height_of_-1.11_ang": ["Ga 0.000 0.000 0.000", "Rh 1.346 0.777 2.186", "Rh 0.000 -1.554 2.186", "Rh -1.346 0.777 2.186", "Rh 1.334 2.328 -0.012", "Rh 2.683 -0.009 -0.012", "Rh -1.349 -2.320 -0.012", "Rh 1.349 -2.320 -0.012", "Rh -2.683 -0.009 -0.012", "Rh -1.334 2.328 -0.012", "Rh 1.341 0.774 -2.198", "Rh 0.000 -1.548 -2.198", "Rh -1.341 0.774 -2.198", "Rh -2.686 -1.551 -2.203", "Rh 2.686 -1.551 -2.203", "Rh 0.000 3.101 -2.203", "Rh -2.692 -1.554 2.201", "Rh 2.692 -1.554 2.201", "Rh 0.000 3.109 2.201", "Rh 0.000 0.000 4.373", "Rh 4.029 2.326 -0.010", "Rh 0.000 -4.653 -0.010", "Rh -4.029 2.326 -0.010", "Rh 2.686 3.100 2.197", "Rh 4.028 0.776 2.197", "Rh -1.342 -3.877 2.197", "Rh 1.342 -3.877 2.197", "Rh -4.028 0.776 2.197", "Rh -2.686 3.100 2.197", "Rh 2.689 3.101 -2.199"], "at_the_reference": ["Ga 0.000 0.000 0.000", "Rh 1.341 2.323 0.000", "Rh 2.682 0.000 0.000", "Rh -1.341 -2.323 0.000", "Rh 1.341 -2.323 0.000", "Rh -2.682 0.000 0.000", "Rh -1.341 2.323 0.000", "Rh 1.342 0.775 -2.197", "Rh -1.342 -0.775 2.197", "Rh 1.342 -0.775 2.197", "Rh 0.000 -1.549 -2.197", "Rh 0.000 1.549 2.197", "Rh -1.342 0.775 -2.197", "Rh 2.686 1.550 2.191", "Rh -2.686 -1.550 -2.191", "Rh 0.000 -3.101 2.191", "Rh 2.686 -1.550 -2.191", "Rh -2.686 1.550 2.191", "Rh 0.000 3.101 -2.191", "Rh 4.032 2.328 0.000", "Rh 0.000 4.655 0.000", "Rh 2.692 -3.101 2.192", "Rh 1.340 -3.882 -2.192", "Rh 4.032 -2.328 0.000", "Rh -1.340 3.882 2.192", "Rh -2.692 3.101 -2.192", "Rh 1.343 0.775 4.390", "Rh -1.343 -0.775 -4.390", "Rh 0.000 -1.550 4.390", "Rh 1.343 -0.775 -4.390"]}, "run_times": ["r²SCAN relaxation of the perfect crystal, in the DFT code (1 atoms): 13 s on 8 vCPUs (AMD EPYC).", "r²SCAN relaxation of a fault, with single points of it and of the perfect crystal, in the DFT code (11 atoms): 267 s on 16 vCPUs (AMD EPYC).", "a search of a guest's sites and forms on the learned potential PET-MAD (132 atoms): 93 s on 16 vCPUs (AMD EPYC).", "r²SCAN runs of the wide cell without a guest, in the DFT code, 2 runs (132 atoms): 108 to 260 s each on 16 vCPUs (AMD EPYC).", "r²SCAN relaxation and single point of a guest at one site, in the DFT code, 5 runs (132 atoms): 1,127 to 1,986 s each on 16 vCPUs (AMD EPYC).", "PBEsol search for the perfect crystal's volume, in the DFT code (1 atoms): 7 s on 8 vCPUs (AMD EPYC).", "PBEsol single points on r²SCAN's structures, in the DFT code, 3 runs (132 atoms): 341 to 998 s each on 16 vCPUs (AMD EPYC, Intel Xeon).", "RPBE search for the perfect crystal's volume, in the DFT code (1 atoms): 8 s on 8 vCPUs (AMD EPYC).", "RPBE single points on r²SCAN's structures, in the DFT code, 3 runs (132 atoms): 440 to 887 s each on 16 vCPUs (AMD EPYC)."]}